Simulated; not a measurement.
{"guest": "H", "face": "Ni(100)", "about": "H on the face and between the atoms under it. That bears on whether it gathers at the face of a growing film of Ni, or is buried in it.", "coverage": "1 H atom in the cell, or 1.8 on each nm²", "method": "Plane-wave PAW DFT in VASP 6.6.1, with its usual datasets at 450 eV. rev-vdW-DF2 made the structures, from the proposals of the learned potential PET-MAD. RPBE, BEEF-vdW and r²SCAN+rVV10 are single points on those, with all lengths scaled to each one's own lattice. The face is an ideal one, in a small cell with no other defect, and energies are electronic unless they say otherwise. The slab is Ni63, 10.4 Å thick with its lowest 18 atoms held, in a cell of 0.55 nm² by 24 Å. Its k-mesh is 3×3 for structures and 5×5 for energies, which are extrapolated from a Gaussian smearing of 0.2 eV, and have a dipole correction. The slab is a ferromagnet in every run, and rev-vdW-DF2's nonlocal term has its form for spin. Against rev-vdW-DF2's, lengths are +1.8% in RPBE, +1.2% in BEEF-vdW, -0.6% in r²SCAN+rVV10. A depth is measured from the surface that a ball of radius 4 Å traces as it rolls over the film's nuclei. An atom is on the face where that is negative, shallow down to 2.15 Å, and deep from there to 4.3 Å.", "search": "PET-MAD relaxed 83 starts of the atom, on the face and under it, and found 9 minima that leave the other atoms on their sites. DFT relaxed the lowest few of each zone. A zone's state is the lowest that ended there. Any structure in which whole planes of the film had slid was set aside, even if lower, since these values are for the unfaulted film. PET-MAD then tried 15 bands between near minima, and 48 pushes of the atom. A top is the highest saddle that DFT converged on the lowest route that was found between two states, and was followed down on both sides. A route may begin at any site on the face whose depth is less than −0.8 Å, since moves along the face are taken to be easier. A lower state or route may exist, and a hop this near the face needn't have the bulk's barrier.", "known_errors": ["Our check against measurements, mostly quoted ones, had only lone atoms in pure metals, with no halogen and only two on a lattice site. It added the interstitials' zero-point energies. For the deepest H's energy against the enthalpy of solution in the bulk, in 14 cases (H), rev-vdW-DF2 was off by a mean 0.11 eV (24% of their mean size), and by 21% in the changes between them, which met our mark. The first figure is 42% in RPBE, 52% in BEEF-vdW and 23% in r²SCAN+rVV10. For the face's state against the deepest, beside the enthalpy of segregation, in 15 cases (C, S, Si and H), rev-vdW-DF2 was off by a mean 0.29 eV (23% of their mean size), and by 56% in the changes between them, which missed our mark. The first figure is 25% in RPBE, 25% in BEEF-vdW and 30% in r²SCAN+rVV10. Those on a lattice site were off by 0.70 eV (50%) and 0.75 eV (79%), against measurements that we had marked beforehand as weak.", "For the barriers against measured ones, most of which are of diffusion in the bulk and were set beside the inner hop's, in 15 cases (C, H, N and O), rev-vdW-DF2 was off by a mean 0.24 eV (18% of their mean size), and by 34% in the changes between them, which missed our mark. The first figure is 17% in RPBE, 19% in BEEF-vdW and 19% in r²SCAN+rVV10.", "In random samples, the differences between a case's states and tops moved by a mean 0.01 eV (1% of their mean size) and at most 0.10 eV, in 174 cases, with two more k-points each way in rev-vdW-DF2. Lone atoms' formation energies then moved by a mean 0.01 eV (1% of their mean size) and at most 0.14 eV, in 171 cases. The Bader charges' grid wasn't tested.", "Our DFT code, a second code with its own datasets, differed on the energies between states and tops by a mean 0.02 eV (1% of their mean size) and at most 0.14 eV, in 122 cases, and in r²SCAN+rVV10 by a mean 0.02 eV (1% of their mean size) and at most 0.15 eV, in 122 cases. It didn't repeat the formation energies.", "On lattice sites, a larger slab moved those differences in rev-vdW-DF2 by a mean 0.11 eV (13% of their mean size) and at most 0.53 eV, in 18 cases, and the formation energies by a mean 0.09 eV (5% of their mean size) and at most 0.59 eV, in 20 cases.", "Between the atoms, a larger slab moved those differences in rev-vdW-DF2 by a mean 0.08 eV (4% of their mean size) and at most 0.37 eV, in 9 cases, and the formation energies by a mean 0.05 eV (4% of their mean size) and at most 0.20 eV, in 9 cases.", "With three times the starts, on the same potential, 1 of 119 states and 1 of 15 tops were new or over 0.05 eV lower."], "states": {"on the face": {"formation_energy_eV": {"from": "½ H2, in the gas", "rev-vdW-DF2": -0.49, "RPBE": -0.34, "BEEF-vdW": -0.27, "r²SCAN+rVV10": -0.61, "range": "0.34 eV, 80% of their mean size", "signs": "agree"}, "in_rev-vdW-DF2": {"depth_Å": -0.96, "height_over_the_clean_face's_outermost_atoms_Å": 0.64, "nearest_neighbours_Å": {"Ni": [1.84, 1.84, 1.84, 1.85]}, "bader_charge_e": -0.22, "largest_move_of_a_film_atom_Å": 0.04, "strain_energy_of_the_film_without_its_guests_on_the_structures_mesh_eV": 0.01, "change_of_the_cell's_moment_μB": -0.4, "wavenumbers_cm-1": "506 520 742", "it_and_its_neighbours_Å": "H 0.00 0.00 0.64; Ni -1.22 1.23 0.02; Ni -1.22 -1.23 0.02; Ni 1.23 -1.23 0.02; Ni 1.23 1.23 0.02"}}, "shallow": {"formation_energy_eV": {"from": "½ H2, in the gas", "rev-vdW-DF2": 0.21, "RPBE": 0.32, "BEEF-vdW": 0.38, "r²SCAN+rVV10": 0.25, "range": "0.17 eV, 59% of their mean size", "signs": "agree"}, "energy_over_that_on_the_face_eV": {"rev-vdW-DF2": 0.7, "RPBE": 0.66, "BEEF-vdW": 0.66, "r²SCAN+rVV10": 0.85, "range": "0.19 eV, 26% of their mean size", "signs": "agree"}, "in_rev-vdW-DF2": {"depth_Å": 1.64, "height_over_the_clean_face's_outermost_atoms_Å": -1.71, "nearest_neighbours_Å": {"Ni": [1.77, 1.77, 1.78, 1.78, 1.78, 1.78]}, "bader_charge_e": -0.15, "largest_move_of_a_film_atom_Å": 0.07, "strain_energy_of_the_film_without_its_guests_on_the_structures_mesh_eV": 0.07, "change_of_the_cell's_moment_μB": -0.7, "wavenumbers_cm-1": "740 797 812", "it_and_its_neighbours_Å": "H 0.00 0.00 -1.71; Ni 0.00 0.00 -3.48; Ni 0.00 0.00 0.07; Ni -1.26 -1.26 -1.67; Ni 1.26 1.26 -1.67; Ni 1.26 -1.26 -1.67; Ni -1.26 1.26 -1.67"}}, "deep": {"formation_energy_eV": {"from": "½ H2, in the gas", "rev-vdW-DF2": 0.1, "RPBE": 0.21, "BEEF-vdW": 0.29, "r²SCAN+rVV10": 0.11, "range": "0.19 eV, 107% of their mean size", "signs": "agree"}, "energy_over_that_on_the_face_eV": {"rev-vdW-DF2": 0.59, "RPBE": 0.55, "BEEF-vdW": 0.56, "r²SCAN+rVV10": 0.72, "range": "0.17 eV, 28% of their mean size", "signs": "agree"}, "in_rev-vdW-DF2": {"depth_Å": 3.1, "height_over_the_clean_face's_outermost_atoms_Å": -3.44, "nearest_neighbours_Å": {"Ni": [1.78, 1.78, 1.78, 1.78, 1.79, 1.81]}, "bader_charge_e": -0.17, "largest_move_of_a_film_atom_Å": 0.06, "strain_energy_of_the_film_without_its_guests_on_the_structures_mesh_eV": 0.07, "change_of_the_cell's_moment_μB": -0.5, "wavenumbers_cm-1": "771 822 830", "it_and_its_neighbours_Å": "H 0.00 0.00 -3.44; Ni 1.26 -1.26 -3.43; Ni -1.26 -1.26 -3.43; Ni 1.26 1.26 -3.43; Ni -1.26 1.26 -3.43; Ni 0.00 0.00 -5.22; Ni 0.00 0.00 -1.63"}}}, "barriers": {"rates": "By transition-state theory for one atom, at kT/h over the highest in free energy of the top and the two states, with no tunnelling or count of equivalent paths. Only that atom vibrates, harmonically and as in rev-vdW-DF2, with modes under 50 cm⁻¹ raised to that. At a top it has the two modes across its own motion.", "°C": [200, 300, 400], "from the face to the shallow state": {"route": "PET-MAD's route has 1 saddle.", "inward": {"barrier_eV": {"rev-vdW-DF2": 1.02, "RPBE": 0.98, "BEEF-vdW": 0.97, "r²SCAN+rVV10": 1.2, "range": "0.23 eV, 22% of their mean size"}, "rev-vdW-DF2_zero_point_change_to_the_top_eV": 0.07, "rev-vdW-DF2_prefactor_at_300_°C_per_s": "5.6e+12", "log10_rate_constant_per_s": {"rev-vdW-DF2": [1.1, 3.1, 4.6], "RPBE": [1.6, 3.5, 4.9], "BEEF-vdW": [1.7, 3.7, 5.0], "r²SCAN+rVV10": [-0.8, 1.6, 3.2], "range": [2.5, 2.1, 1.8]}}, "outward": {"barrier_eV": {"rev-vdW-DF2": 0.32, "RPBE": 0.32, "BEEF-vdW": 0.31, "r²SCAN+rVV10": 0.35, "range": "0.04 eV, 12% of their mean size"}, "rev-vdW-DF2_zero_point_change_to_the_top_eV": 0.03, "rev-vdW-DF2_prefactor_at_300_°C_per_s": "8.0e+12", "log10_rate_constant_per_s": {"rev-vdW-DF2": [9.1, 9.8, 10.3], "RPBE": [9.1, 9.8, 10.3], "BEEF-vdW": [9.2, 9.9, 10.4], "r²SCAN+rVV10": [8.8, 9.5, 10.1], "range": [0.4, 0.4, 0.3]}}, "top_in_rev-vdW-DF2": {"depth_Å": 0.95, "height_over_the_clean_face's_outermost_atoms_Å": -1.03, "nearest_neighbours_Å": {"Ni": [1.54, 1.6, 1.6]}, "bader_charge_e": -0.16, "largest_move_of_a_film_atom_Å": 0.35, "strain_energy_of_the_film_without_its_guests_on_the_structures_mesh_eV": 0.31, "change_of_the_cell's_moment_μB": -0.8, "wavenumbers_cm-1": "1284 1587", "it_and_its_neighbours_Å": "H 0.00 0.00 -1.03; Ni -0.01 0.83 0.26; Ni 1.29 -0.64 -1.72; Ni -1.30 -0.64 -1.72"}, "minima_on_its_two_sides_in_rev-vdW-DF2": {"outer": {"is": "shallow", "depth_Å": 0.48, "eV_against_the_top_on_the_structures_mesh": -0.17}, "inner": {"is": "shallow", "depth_Å": 1.63, "eV_against_the_top_on_the_structures_mesh": -0.33}}}, "from the shallow state to the deep state": {"route": "PET-MAD's route has 2 saddles, of which DFT tried the highest 2.", "inward": {"barrier_eV": {"rev-vdW-DF2": 0.34, "RPBE": 0.33, "BEEF-vdW": 0.33, "r²SCAN+rVV10": 0.34, "range": "0.01 eV, 3% of their mean size"}, "rev-vdW-DF2_zero_point_change_to_the_top_eV": 0.05, "rev-vdW-DF2_prefactor_at_300_°C_per_s": "7.9e+12", "log10_rate_constant_per_s": {"rev-vdW-DF2": [8.7, 9.5, 10.0], "RPBE": [8.9, 9.6, 10.1], "BEEF-vdW": [8.8, 9.6, 10.1], "r²SCAN+rVV10": [8.7, 9.5, 10.0], "range": [0.2, 0.1, 0.1]}}, "outward": {"barrier_eV": {"rev-vdW-DF2": 0.45, "RPBE": 0.43, "BEEF-vdW": 0.42, "r²SCAN+rVV10": 0.48, "range": "0.06 eV, 13% of their mean size"}, "rev-vdW-DF2_zero_point_change_to_the_top_eV": 0.05, "rev-vdW-DF2_prefactor_at_300_°C_per_s": "8.1e+12", "log10_rate_constant_per_s": {"rev-vdW-DF2": [7.6, 8.5, 9.2], "RPBE": [7.8, 8.7, 9.3], "BEEF-vdW": [7.9, 8.8, 9.4], "r²SCAN+rVV10": [7.3, 8.3, 9.0], "range": [0.6, 0.5, 0.4]}}, "top_in_rev-vdW-DF2": {"depth_Å": 2.05, "height_over_the_clean_face's_outermost_atoms_Å": -2.23, "nearest_neighbours_Å": {"Ni": [1.55, 1.56, 1.56]}, "bader_charge_e": -0.18, "largest_move_of_a_film_atom_Å": 0.14, "strain_energy_of_the_film_without_its_guests_on_the_structures_mesh_eV": 0.24, "change_of_the_cell's_moment_μB": -0.7, "wavenumbers_cm-1": "1526 1655", "it_and_its_neighbours_Å": "H 0.00 0.00 -2.23; Ni 0.82 0.00 -3.54; Ni -0.55 1.32 -1.61; Ni -0.55 -1.32 -1.61"}, "minima_on_its_two_sides_in_rev-vdW-DF2": {"outer": {"is": "shallow", "depth_Å": 1.66, "eV_against_the_top_on_the_structures_mesh": -0.34}, "inner": {"is": "deep", "depth_Å": 2.36, "eV_against_the_top_on_the_structures_mesh": -0.17}}}}, "run_times": ["rev-vdW-DF2 single points on a crystal at several volumes in VASP (1 atoms): 356 s on 16 vCPUs (AMD EPYC).", "RPBE single points on a crystal at several volumes in VASP (1 atoms): 41 s on 16 vCPUs (AMD EPYC).", "BEEF-vdW single points on a crystal at several volumes in VASP (1 atoms): 380 s on 16 vCPUs (AMD EPYC).", "r²SCAN+rVV10 single points on a crystal at several volumes in VASP (1 atoms): 106 s on 16 vCPUs (AMD EPYC).", "a search with the learned potential PET-MAD, 6 runs (63 to 64 atoms): 2 to 883 s each on 16 vCPUs (AMD EPYC, Intel Xeon).", "rev-vdW-DF2 relaxation of a slab in VASP, with the learned potential PET-MAD choosing the steps, 10 runs (63 to 64 atoms): 1,841 to 3,410 s each on 16 vCPUs (AMD EPYC, Intel Xeon).", "rev-vdW-DF2 single point on a slab in VASP, with Bader's charges by critic2, 7 runs (63 to 64 atoms): 2,492 to 3,787 s each on 16 vCPUs (AMD EPYC).", "RPBE, BEEF-vdW and r²SCAN+rVV10 single points on a slab in VASP, 6 runs (63 to 64 atoms): 9,846 to 20,233 s each on 16 vCPUs (AMD EPYC, Intel Xeon).", "rev-vdW-DF2 test for spin, force constants of a guest, and single point without it in VASP, 5 runs (64 atoms): 2,549 to 4,809 s each on 16 vCPUs (AMD EPYC, Intel Xeon).", "rev-vdW-DF2 search for a saddle in VASP, with the learned potential PET-MAD choosing the steps, 3 runs (64 atoms): 4,478 to 6,489 s each on 16 vCPUs (AMD EPYC, Intel Xeon).", "rev-vdW-DF2 relaxations from a saddle's two sides in VASP, with the learned potential PET-MAD choosing the steps, 2 runs (64 atoms): 5,141 to 6,870 s each on 16 vCPUs (AMD EPYC, Intel Xeon).", "rev-vdW-DF2 relaxation of a molecule, and its single points in four functionals, in VASP (2 atoms): 132 s on 16 vCPUs (AMD EPYC)."]}